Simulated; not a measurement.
{"formula": "U2(C2O4)F6·2H2O", "space_group": "C2/c", "property": "electric field gradients and quadrupole couplings", "method": {"name": "r²SCAN+U (U = 1 eV on uranium)", "program": "dft", "known_error": "In our tests on 74 crystals, none a known magnet or with a U, 83 quadrupole couplings lay typically 10% from the measured ones, but small ones can be far off, and in four salts with nearly degenerate d orbitals Fe's Mössbauer splittings were mostly 1.6 to 3 times too large."}, "notes": ["The gradients are for atoms at rest. Vzz is the tensor's principal value of largest size. A coupling is the size of eQVzz/h, for the isotope's tabulated quadrupole moment Q (Stone, IAEA, INDC(NDS)-0833, 2021). A site's number counts its element's sites in the structure's order.", "Spin–orbit coupling is left out, which can move the gradients at and beside U. In our tests it moved some heavy elements' by next to nothing, and Bi's in Bi₂Se₃ by over half.", "The gradients are those of the magnetic state, whose order, uneven filling of the orbitals or slight distortion can give a site a gradient or an asymmetry that the structure's symmetry forbids. Where it makes a site's atoms differ, the largest is given. An NQR line leaves out the hyperfine field of that order, which would split it.", "Our tests had no ²H. Where water or a CH₃, NH₃ or NH₄ group turns, a measured coupling is an average, and can be far smaller.", "The remaining notes are on the crystal's structure and ground state.", "The ground state's moments on uranium are the spins alone, without the orbital moments that spin–orbit coupling brings. The real moments on uranium, and their order, may be quite different, or they may vanish.", "In our tests on UO₂, CeO₂ and CeF₃, the gap in r²SCAN+U was about 1 to 3 eV too narrow (against the measured gaps in Chen and Kaltsoyannis, J. Phys. Chem. C 126, 11426, 2022; Lukens et al., Chemical Science, 2023; and Itoh et al., Journal of Luminescence, 2009).", "With spin–orbit coupling a gap in r²SCAN+U is usually too narrow, so it needn't be nearer the real one than the gap without.", "r²SCAN+U can choose the wrong magnetic order, or give one to a crystal that really has none."], "caution": "Some of these results are doubtful; see the notes after them.", "values": {"sites": {"U": {"Vzz_1e21_V_per_m2": null}, "H1": {"Vzz_1e21_V_per_m2": 3.64, "asymmetry": 0.12, "isotope": "2H", "quadrupole_coupling_size_MHz": 0.251, "highest_NQR_line_MHz": 0.196}, "H2": {"Vzz_1e21_V_per_m2": 3.61, "asymmetry": 0.13, "isotope": "2H", "quadrupole_coupling_size_MHz": 0.25, "highest_NQR_line_MHz": 0.195}, "C": {"Vzz_1e21_V_per_m2": 3.61, "asymmetry": 0.29}, "O1": {"Vzz_1e21_V_per_m2": -11.5, "asymmetry": 0.56, "Vzz_axis": "at 84° to its shortest bond (to C)", "isotope": "17O", "quadrupole_coupling_size_MHz": 7.14, "highest_NQR_line_MHz": 2.03}, "O2": {"Vzz_1e21_V_per_m2": -10.5, "asymmetry": 0.81, "Vzz_axis": "at 86° to its shortest bond (to C)", "isotope": "17O", "quadrupole_coupling_size_MHz": 6.52, "highest_NQR_line_MHz": 1.78}, "O3": {"Vzz_1e21_V_per_m2": -13.7, "asymmetry": 0.7, "Vzz_axis": "at 85° to the line to its nearest atom, an H", "isotope": "17O", "quadrupole_coupling_size_MHz": 8.47, "highest_NQR_line_MHz": 2.35}, "F1": {"Vzz_1e21_V_per_m2": 7.41, "asymmetry": 0.18}, "F2": {"Vzz_1e21_V_per_m2": -4.09, "asymmetry": 0.9}, "F3": {"Vzz_1e21_V_per_m2": 6.47, "asymmetry": 0.43}}}, "structure": {"cell": {"a": 17.409, "b": 6.053, "c": 8.625, "beta": 96.3}, "sites": [["U", "8f", 0.173, 0.1159, 0.1285], ["H", "8f", 0.0862, 0.4492, 0.6907], ["H", "8f", 0.1343, 0.4784, 0.3448], ["C", "8f", 0.0038, 0.114, 0.5401], ["O", "8f", 0.0522, 0.2419, 0.9826], ["O", "8f", 0.0666, 0.152, 0.6233], ["O", "8f", 0.1085, 0.4217, 0.2467], ["F", "8f", 0.1557, 0.0473, 0.39], ["F", "8f", 0.2023, 0.4079, 0.9805], ["F", "8f", 0.2327, 0.205, 0.7092]], "relaxed_in": "r²SCAN+U (U = 1 eV on uranium)", "starting_structure": "a measured one from the Crystallography Open Database"}, "ground_state": {"method": "r²SCAN+U", "program": "dft", "energy_above_hull_meV_per_atom": 4, "magnetic_order": "antiferromagnetic", "kind_of_order_is_decided_in_this_method": false}, "notes_on_the_results": {"notes": ["In 10²¹ V/m², Vzz comes out as −6.71 (asymmetry 0.58) at U. That isn't given as a value, since the f shell may be partly filled, and this calculation can't be relied on for which of its orbitals are filled.", "By Löwdin's projections, O1's p orbital along the axis of Vzz holds 1.78 electrons, and the two across it 1.49 each on average; O2's p orbital along the axis of Vzz holds 1.76 electrons, and the two across it 1.51 each on average; O3's p orbital along the axis of Vzz holds 1.91 electrons, and the two across it 1.55 each on average. These counts move charge from anions to cations, so they compare only between sites with like neighbours, and to about 0.03 electron. In our tests such counts followed large changes of a gradient, but not always those of about 10%.", "Where the asymmetry is near 1, Vzz's sign and axis say little.", "The remaining notes are on the crystal's structure and ground state.", "The magnetic order is undecided, since the lowest states are too close to rank with confidence.", "The gap depends on the order: in r²SCAN+U and on the same k-points, another state, with a net moment of 1.0 μB per formula unit, has a gap that is 0.14 eV narrower.", "The electrons with a U may settle in several states, and this is the lowest that a search found in this cell."]}, "run_times": {"this_property": ["r²SCAN+U single point with electric field gradients (40 atoms, 100 k-points, spin-polarised): 1.9 min on 16 vCPUs (AMD EPYC).", "r²SCAN+U single point (40 atoms, 100 k-points, spin-polarised): 1.8 min on 16 vCPUs (AMD EPYC).", "Together these used 59 vCPU-minutes."]}}